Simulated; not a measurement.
{"material": "amorphous Si₅₄Al₂₈P₁₈ oxide", "family": "silicate glasses and oxynitrides", "design": {"base": "Si", "second": "P", "second_percent": 18, "third": "Al", "third_percent": 28, "fourth": null, "fourth_percent": 0, "nitrogen": 0}, "nominal_atomic_percent": {"Al": 9.49, "O": 66.1, "P": 6.1, "Si": 18.31}, "method": "One cell of this glass, which learned potentials quenched from the melt and DFT then relaxed. One cell's values scatter about the glass's. Springs kept the hot anions from pairing. So fast a quench leaves more disorder than a real glass has, and the composition may really crystallise or unmix. VASP then calculated the cells in r²SCAN+rVV10 at one k-point, without spin. A cell counts as relaxed if no force is over 0.15 eV/Å. A learned potential proposes how the ions follow a strain or a field, and directions in which it slides are pinned. That can leave one cell's modulus a fifth too high. The moduli are Voigt's averages, an upper bound. Neighbours are counted within 1.32 times the cation's usual distance to its three nearest anions, and their means are over the cations. The mean bond length averages each kind of bond's median. The formation energy is from the elements' crystals and molecules, whose runs had their own cutoff and k-meshes, with no correction. The electrons' responses are plain r²SCAN's. The spectrum is of independent electrons on a finer mesh, with the empty bands raised by HSE06's shift. Tauc's line is fitted where α is 30,000 to 200,000 per cm, and no gap is given where it ends well below the cells' lowest transitions. The index is at 633 nm, from ε∞ in a finite field, with that spectrum's dispersion.", "check_against_measurements": {"summary": "Against measurements on dense films and bulk glasses of oxides and oxynitrides, this method's mean error, and its root-mean-square error in a change, were: density 1% low and 5% (45 cases); Young's modulus 18% low and 21% (29 cases); index 1% high and 3% (34 cases); dielectric constant κ 3% low and 37% (76 cases); Tauc gap 13% low and 23% (31 cases, and 1 with no value). Over amorphous materials of all sorts, they were 1% high and 2% for 50 bond lengths, and 1% high and 13% for 53 coordination numbers. No formation energy or thermal conductivity was compared.", "properties": {"density": {"bar": "met", "least_change_taken_as_resolved": "12%"}, "Young's modulus": {"bar": "missed, with an error in a change of 21% (23% among films), against a bar of 11% and 64% for predicting no change", "least_change_taken_as_resolved": "26%"}, "refractive index": {"bar": "missed, with an error in a change of 4.1% among films, against a bar of 3.5% and 19% for predicting no change", "least_change_taken_as_resolved": "7%"}, "dielectric constant κ": {"bar": "missed, with an error in a change of 37% (45% among films), against a bar of 15% and 90% for predicting no change", "least_change_taken_as_resolved": "57%"}, "Tauc gap": {"bar": "missed, with an error in a change of 23%, against a bar of 9% and 39% for predicting no change", "least_change_taken_as_resolved": "26%"}, "mean bond length": {"bar": "missed, with an error in a change of 2.7% among films, against a bar of 2% and 22% for predicting no change", "least_change_taken_as_resolved": "4%"}, "mean coordination number": {"bar": "missed, with an error in a change of 13% (15% among films), against a bar of 10% and 69% for predicting no change", "least_change_taken_as_resolved": "17%"}}}, "atoms_in_the_cell": {"Al": 10, "O": 66, "P": 6, "Si": 18}, "density_g_per_cm3": 2.4, "youngs_modulus_gpa": 65.165, "mean_coordination": 4.029, "mean_bond_length_angstrom": 1.651, "formation_energy_ev_per_atom": -2.881, "static_dielectric_constant": 4.409, "refractive_index": 1.502, "tauc_gap_ev": 7.135, "bulk_modulus_gpa": 43.131, "shear_modulus_gpa": 26.104, "electronic_dielectric_constant": 2.231, "hse06_gap_between_levels_at_gamma_ev": 6.586, "failures": [], "structure_from_the_learned_potential": {"cubic_cell_side_angstrom": 11.168, "positions_angstrom": {"Al": [[1.766, 2.437, 0.389], [7.951, 7.339, 3.933], [4.266, 4.615, 6.445], [0.135, 3.231, 9.615], [9.71, 1.496, 11.038], [6.271, 2.507, 10.996], [5.537, 10.312, 2.28], [9.18, 6.69, 10.081], [10.281, 9.487, 10.306], [10.449, 0.813, 3.749]], "O": [[6.458, 6.356, 4.15], [5.767, 0.955, 10.449], [2.913, 5.246, 0.991], [7.59, 7.345, 9.67], [10.113, 11.037, 10.898], [0.428, 4.599, 8.381], [2.29, 3.583, 4.364], [7.101, 1.925, 7.452], [5.208, 6.338, 1.155], [2.057, 9.708, 3.45], [8.751, 3.945, 3.007], [4.209, 11.0, 1.447], [0.001, 4.52, 3.671], [9.482, 9.757, 6.637], [5.384, 10.907, 3.935], [2.987, 7.933, 1.694], [9.496, 1.947, 4.659], [9.471, 0.87, 2.186], [7.334, 1.865, 3.157], [9.186, 4.995, 10.202], [1.094, 2.339, 8.269], [8.308, 4.21, 7.741], [1.847, 10.051, 0.799], [0.027, 2.394, 0.092], [2.53, 8.313, 5.602], [3.615, 1.503, 3.863], [7.444, 3.481, 5.334], [7.694, 8.591, 5.052], [5.326, 11.13, 8.056], [10.421, 6.94, 8.848], [9.184, 6.167, 4.314], [5.5, 8.605, 2.329], [0.933, 1.326, 3.677], [4.1, 6.672, 3.566], [5.125, 1.332, 5.831], [4.764, 4.477, 4.667], [1.493, 6.577, 10.074], [7.14, 10.869, 6.162], [2.362, 2.702, 1.932], [5.231, 3.633, 0.673], [9.543, 2.587, 9.516], [8.704, 8.08, 2.501], [9.834, 7.929, 0.091], [3.979, 5.318, 10.057], [4.61, 6.375, 6.036], [1.685, 3.884, 10.433], [10.117, 5.994, 1.823], [0.614, 8.862, 9.522], [7.031, 3.49, 9.852], [0.303, 8.306, 2.058], [5.643, 4.033, 7.253], [3.931, 10.202, 10.152], [7.94, 1.858, 0.653], [6.423, 9.564, 9.848], [2.593, 1.131, 10.847], [7.148, 10.942, 1.828], [0.924, 10.347, 5.883], [0.485, 3.591, 6.129], [3.433, 10.776, 5.483], [1.49, 5.903, 5.401], [10.207, 10.311, 4.168], [1.429, 7.288, 7.686], [11.088, 8.028, 5.537], [7.192, 8.715, 7.611], [2.709, 4.093, 7.202], [8.867, 9.429, 9.253]], "P": [[7.519, 8.764, 9.117], [7.957, 1.031, 2.01], [1.252, 3.645, 7.487], [0.68, 7.419, 9.026], [5.052, 5.989, 4.598], [4.4, 0.543, 4.722]], "Si": [[7.095, 3.481, 6.928], [9.774, 5.192, 3.213], [8.306, 2.861, 4.138], [6.202, 0.72, 6.945], [8.469, 3.848, 9.322], [3.139, 10.918, 0.246], [4.465, 7.415, 2.14], [1.048, 4.452, 4.851], [5.328, 10.824, 9.647], [2.2, 2.263, 3.423], [1.306, 7.358, 6.033], [1.786, 8.978, 2.007], [7.912, 9.473, 6.312], [10.018, 7.629, 1.731], [4.506, 5.041, 0.478], [2.425, 5.313, 10.596], [2.204, 9.797, 5.054], [10.655, 9.624, 5.53]]}}, "structure_relaxed_by_dft": {"cubic_cell_side_angstrom": 11.175, "positions_angstrom": {"Al": [[1.772, 2.437, 0.38], [7.945, 7.343, 3.938], [4.271, 4.623, 6.45], [0.147, 3.211, 9.602], [9.714, 1.503, 11.037], [6.274, 2.508, 11.012], [5.547, 10.326, 2.284], [9.182, 6.694, 10.096], [10.29, 9.496, 10.322], [10.454, 0.821, 3.748]], "O": [[6.455, 6.363, 4.158], [5.778, 0.948, 10.486], [2.9, 5.249, 0.992], [7.596, 7.354, 9.677], [10.106, 11.047, 10.908], [0.436, 4.584, 8.366], [2.291, 3.595, 4.349], [7.118, 1.934, 7.438], [5.2, 6.341, 1.169], [2.055, 9.719, 3.455], [8.745, 3.957, 2.992], [4.209, 10.997, 1.456], [11.16, 4.52, 3.678], [9.49, 9.773, 6.651], [5.393, 10.942, 3.926], [2.988, 7.944, 1.698], [9.499, 1.962, 4.647], [9.473, 0.867, 2.193], [7.338, 1.872, 3.146], [9.178, 4.999, 10.227], [1.114, 2.329, 8.261], [8.317, 4.223, 7.747], [1.845, 10.065, 0.801], [0.037, 2.377, 0.079], [2.525, 8.304, 5.602], [3.599, 1.497, 3.891], [7.445, 3.495, 5.328], [7.709, 8.593, 5.061], [5.349, 11.157, 8.08], [10.425, 6.924, 8.866], [9.179, 6.171, 4.315], [5.509, 8.617, 2.351], [0.928, 1.337, 3.668], [4.101, 6.682, 3.577], [5.12, 1.327, 5.839], [4.763, 4.487, 4.668], [1.493, 6.568, 10.065], [7.142, 10.877, 6.162], [2.375, 2.7, 1.923], [5.235, 3.637, 0.68], [9.56, 2.595, 9.517], [8.701, 8.081, 2.505], [9.839, 7.937, 0.093], [3.983, 5.316, 10.066], [4.61, 6.381, 6.039], [1.682, 3.883, 10.433], [10.126, 6.003, 1.823], [0.603, 8.85, 9.533], [7.047, 3.467, 9.86], [0.304, 8.312, 2.06], [5.652, 4.045, 7.255], [3.943, 10.2, 10.167], [7.954, 1.855, 0.653], [6.446, 9.579, 9.861], [2.61, 1.136, 10.851], [7.153, 10.958, 1.83], [0.933, 10.354, 5.896], [0.499, 3.569, 6.126], [3.455, 10.757, 5.473], [1.468, 5.9, 5.415], [10.217, 10.33, 4.176], [1.406, 7.292, 7.692], [11.086, 8.042, 5.538], [7.204, 8.736, 7.628], [2.715, 4.088, 7.189], [8.882, 9.427, 9.269]], "P": [[7.533, 8.774, 9.129], [7.967, 1.032, 2.009], [1.264, 3.632, 7.479], [0.67, 7.412, 9.033], [5.052, 5.997, 4.602], [4.403, 0.54, 4.728]], "Si": [[7.106, 3.495, 6.926], [9.772, 5.2, 3.21], [8.304, 2.873, 4.129], [6.211, 0.725, 6.949], [8.477, 3.855, 9.329], [3.146, 10.925, 0.247], [4.466, 7.431, 2.15], [1.043, 4.45, 4.848], [5.342, 10.831, 9.667], [2.203, 2.267, 3.416], [1.292, 7.36, 6.037], [1.786, 8.99, 2.012], [7.92, 9.482, 6.319], [10.023, 7.641, 1.734], [4.502, 5.046, 0.486], [2.425, 5.313, 10.599], [2.209, 9.793, 5.06], [10.663, 9.641, 5.541]]}}, "run_times": ["melt and quench on the learned potential PET-MAD-S 1.6 (with VASP's single points, to correct its pressure), 6 runs (100 to 103 atoms): 6,150 to 9,181 s each on 4 vCPUs (AMD EPYC).", "r²SCAN+rVV10 relaxation in VASP, 6 runs (100 to 103 atoms): 294 to 727 s each on 16 vCPUs (AMD EPYC).", "r²SCAN response to a field in VASP, 4 runs (100 to 103 atoms): 739 to 1,737 s each on 16 vCPUs (AMD EPYC, Intel Xeon).", "r²SCAN response to a field in VASP (again, by damped steps, as the Born charges had missed their sum rule), 3 runs (100 to 103 atoms): 996 to 2,365 s each on 16 vCPUs (AMD EPYC, Intel Xeon).", "r²SCAN+rVV10 force constants in VASP, 4 runs (100 to 103 atoms): 376 to 969 s each on 16 vCPUs (AMD EPYC, Intel Xeon).", "r²SCAN+rVV10 elastic constants in VASP, 6 runs (100 to 103 atoms): 564 to 1,562 s each on 16 vCPUs (AMD EPYC, Intel Xeon).", "HSE06 levels in VASP, 4 runs (100 to 103 atoms): 152 to 182 s each on 16 vCPUs (AMD EPYC).", "r²SCAN optical spectrum in VASP, 4 runs (100 to 103 atoms): 408 to 757 s each on 16 vCPUs (AMD EPYC, Intel Xeon)."]}